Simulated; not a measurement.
{"formula": "SrSF", "space_group": "Cmce", "property": "point defect", "of": {"defect": "interstitial H"}, "method": {"name": "DD-RSH-CAM supercell at one k-point, with the atoms held where r²SCAN left them after a search in PBEsol, and corrected for its size", "program": "VASP 6.6.1, with our DFT code for the band gap and the permittivities, and pydefect 0.10.1 for the correction", "known_error": "Hydrogen's levels were 0.13 eV from measured ones on average in eight semiconductors."}, "notes": ["Charges from +1 to −1 were calculated, in a supercell of 72 atoms whose images lie 12.1 Å apart. There, at one mean-value k-point, away from Γ, VASP relaxed twelve defect structures with PBEsol, and then, with r²SCAN, the best at each charge that the defect held. A relaxation stops, often at its first step in the second functional, once it is predicted to gain under 4 meV more in the first or 8 meV in the second, and that gain is counted. One that runs out of steps may have up to 50 meV left. The size correction (after Kumagai and Oba) uses a static permittivity of 8.3 to 8.6 by axis.", "Only its likeliest places were calculated, so a lower one may have been missed. Only the nearest neighbours are listed, so longer bonds may be left out.", "In our tests on seven alkali halides, DD-RSH-CAM's gap was within 0.45 eV of the measured one in five, and 0.8 and 1.3 eV too wide in the two fluorides. So this gap may be too wide, and levels may lie nearer one edge or both than is given.", "The remaining notes are on the crystal's structure and ground state.", "The gap in r²SCAN is typically 20 to 30% too narrow, by our tests."], "caution": "Some of these results are doubtful; see the notes after them.", "values": {"host_band_gap_eV": 3.91, "stable_charges": [1, -1], "transition_levels": [{"charges": "+1/-1", "above_valence_band_eV": 1.23, "below_conduction_band_eV": 2.67}]}, "structure": {"cell": {"a": 13.201, "b": 6.047, "c": 6.042}, "sites": [["Sr", "8d", 0.1489, 0, 0], ["S", "8f", 0, 0.1234, 0.3766], ["F", "8e", 0.25, 0.2573, 0.25]], "relaxed_in": "r²SCAN", "starting_structure": "a calculated one from the Alexandria database"}, "ground_state": {"method": "r²SCAN", "program": "our DFT code", "energy_above_hull_meV_per_atom": 13, "magnetic_order": "none"}, "notes_on_the_results": {"notes": ["VASP then ran DD-RSH-CAM on five of the defect's structures and on the perfect cell, with the atoms held. Those are the states that were stable in r²SCAN or might become so, and the hybrid hasn't tested any other charge. The valence-band top is the perfect cell's highest level, moved by r²SCAN's step from its k-point to the true top, and the gap of 3.9 eV is DD-RSH-CAM's by our DFT code. DD-RSH-CAM's share of exact exchange falls from 100% at short range to 28% at long range, which is the inverse of the crystal's electronic permittivity, and is half way between at 0.4 Å.", "As the Fermi level rises through the gap, the defect's charge goes from +1 to −1. (+1/−1) lies 1.23 eV above the valence-band top and 2.67 eV below the conduction-band bottom. It takes more than one electron at once (negative U), and there the charge 0 lies 0.24 eV higher.", "Counting from the valence-band top, the study from r²SCAN's energies, in HSE06's gap of 2.7 eV, has (+1/0) unsettled at 0.30 eV; (0/−1) at 0.70 eV. That puts (0/−1) 2.03 eV below HSE06's conduction-band bottom. That study's energy at a charge of 0 isn't plain r²SCAN's, whose self-interaction tends to spread a carrier. The trapped hole's energy is taken from its orbital, as calculated in the same structure without that carrier.", "At a charge of +1, it has 1 S at 1.35 Å. At a charge of −1, it has 2 S at 1.55 Å.", "With self-interaction taken out, the study in r²SCAN traps a hole 0.70 eV from the valence-band top, at a charge of 0. Methods can differ by half an eV or more on such a carrier, even on one structure.", "In r²SCAN the lowest state at a charge of −1 came from the proton's own structure, and lies 0.43 eV below the best from the other starting structures."]}, "run_times": {"this_property": ["Our DFT code, r²SCAN DFPT permittivity and Born charges with their ground state (12 atoms, 64 k-points, further k-points of its own for the field's response): 26 s on 16 vCPUs (AMD EPYC).", "Our DFT code, RPA@r²SCAN dielectric matrix at one q-point with its ground state (12 atoms, 4 k-points, 1,006 empty bands, 150 eV screening cutoff): 24 s on 16 vCPUs (AMD EPYC).", "Our DFT code, DD-RSH-CAM single point (12 atoms, 36 k-points): 29 s on 16 vCPUs (AMD EPYC).", "Our DFT code, DD-RSH-CAM's screened stand-in single point with band energies (12 atoms, 36 k-points, bands at 3 k-points): 57 s on 16 vCPUs (AMD EPYC).", "Our DFT code, r²SCAN single point (12 atoms, 36 k-points): 10 s on 4 vCPUs (Intel Xeon Platinum 8259CL).", "Our DFT code, HSE06 single point with band energies (12 atoms, 36 k-points, bands at 3 k-points): 50 s on 16 vCPUs (AMD EPYC).", "Our DFT code, r²SCAN single point with band energies (12 atoms, 90 k-points, bands at 4 k-points): 10 s on 4 vCPUs (AMD EPYC).", "Our DFT code, r²SCAN DFPT Γ-point phonons, permittivity and Born charges with their ground state (12 atoms, 64 k-points, further k-points of its own for the field's response): 41 s on 16 vCPUs (AMD EPYC).", "pydefect, finite-size charge corrections, 28 runs: 2 to 4 s each on 4 vCPUs, summing to 67 s.", "Its runs, timed or not, include those on the perfect crystal, and the semilocal search for the defect's structures."]}}